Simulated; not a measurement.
{"formula": "Th3AsN3", "space_group": "R-3", "property": "spin–orbit splittings at the band edges", "method": {"name": "r²SCAN with spin–orbit coupling", "program": "dft", "known_error": "In our tests on 11 semiconductors with no atom heavier than tellurium, r²SCAN's split-off energies were typically 5% under the measured ones (in Carrier and Wei, arXiv:cond-mat/0403409), while its gaps are usually too narrow, and its spin splittings have had only one test against measurement (Sakano et al., arXiv:1205.3005)."}, "notes": ["The bands, and so the gap, were made self-consistent with spin–orbit coupling, with no atom moved.", "The crystal has an inversion, which with time reversal keeps every level twofold, so no band's spins are split.", "Coordinates of k are in the reciprocal axes of the conventional cell."], "structure": {"cell": {"a": 6.991, "c": 21.606}, "sites": [["Th", "18f", 0.0032, 0.3526, 0.4009], ["As", "6c", 0, 0, 0.1666], ["N", "18f", 0.0081, 0.3226, 0.6243]], "relaxed_in": "r²SCAN", "starting_structure": "a calculated one from the Alexandria database"}, "values": {"r²SCAN_gap_without_the_coupling_eV": 0.6, "r²SCAN_gap_with_the_coupling_eV": 0.63, "valence_top_at": "near k = (0.21, −0.1, 0.44)", "conduction_bottom_at": "Γ", "valence_spin_splitting_meV": 0, "valence_spin_splitting_coefficient_α_eV_Å": 0, "conduction_spin_splitting_meV": 0, "conduction_spin_splitting_coefficient_α_eV_Å": 0}, "ground_state": {"method": "r²SCAN", "program": "dft", "energy_above_hull_meV_per_atom": 3, "magnetic_order": "none"}, "notes_on_the_results": {"notes": ["Without the coupling, neither edge is a threefold level that lies clear of the other bands, so no split-off energy is given.", "The remaining notes are on the crystal's structure and ground state.", "At its size, the gap in r²SCAN is typically 20 to 40% too narrow, by our tests, and can be under half the real one."]}, "run_times": {"this_property": ["r²SCAN+SOC single point with band energies (14 atoms, 4×4×4 k-mesh, with a search for the band edges over many further k-points): 13 s on 16 vCPUs (Intel Xeon)."]}}